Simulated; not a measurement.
{"formula": "Bi2O3", "space_group": "P2_1/c", "property": "point defect", "of": {"defect": "C on O's site", "site": ["O", "4e", 0.2771, 0.1964, 0.2086]}, "method": {"name": "HSE06 supercell at one k-point, with the atoms held where r²SCAN left them after a search in PBEsol, and corrected for its size", "program": "VASP 6.6.1, with our DFT code for the band gap and the permittivities, and pydefect 0.10.1 for the correction", "known_error": "Only two deep acceptors' levels were checked, which were 0.06 and 0.13 eV deeper than measured."}, "notes": ["In such a compound of Bi, HSE06's gap may be too wide as well as too narrow, and the levels' depths err with it.", "The remaining notes are on the crystal's structure and ground state.", "With spin–orbit coupling a gap in r²SCAN is usually too narrow, so it needn't be nearer the real one than the gap without."], "caution": "Some of these results are doubtful; see the notes after them.", "structure": {"cell": {"a": 5.869, "b": 8.224, "c": 7.514, "beta": 112.92}, "sites": [["Bi", "4e", 0.0239, 0.1822, 0.3624], ["Bi", "4e", 0.4588, 0.5418, 0.723], ["O", "4e", 0.2321, 0.5287, 0.991], ["O", "4e", 0.265, 0.5478, 0.373], ["O", "4e", 0.2771, 0.1964, 0.2086]], "relaxed_in": "r²SCAN", "starting_structure": "a measured one from the Crystallography Open Database"}, "values": {"host_band_gap_eV": 3.37, "stable_charges": [4, 3, 2, -2], "further_charges_may_be_stable": true, "transition_levels": [{"charges": "+4/+3", "above_valence_band_eV": 1.28, "below_conduction_band_eV": 2.09}, {"charges": "+3/+2", "above_valence_band_eV": 1.54, "below_conduction_band_eV": 1.83}, {"charges": "+2/-2", "above_valence_band_eV": 1.88, "below_conduction_band_eV": 1.49}]}, "ground_state": {"method": "r²SCAN", "program": "our DFT code", "energy_above_hull_meV_per_atom": 0, "magnetic_order": "none"}, "notes_on_the_results": {"notes": ["Charges from +4 to −2 were calculated, in a supercell of 60 atoms whose images lie 10.1 Å apart. There, at one mean-value k-point, away from Γ, VASP relaxed 25 defect structures with PBEsol, and then, with r²SCAN, the best at each charge that the defect held. A relaxation stops, often at its first step in the second functional, once it is predicted to gain under 4 meV more in the first or 8 meV in the second, and that gain is counted. One that runs out of steps may have up to 50 meV left. The size correction (after Kumagai and Oba) uses a static permittivity of 22 to 42 by axis. Of three sites it is on the one that is lowest at a charge of −2, by 0.10 and 0.33 eV in PBEsol. Its other charges were started only there, and on another site its levels may differ.", "VASP then ran HSE06 on seven of the defect's structures and on the perfect cell, with the atoms held. Those are the states that were stable in r²SCAN or might become so, and the hybrid hasn't tested any other charge. The valence-band top is the perfect cell's highest level, moved by r²SCAN's step from its k-point to the true top, and the gap of 3.4 eV is HSE06's by our DFT code. These values leave out spin–orbit coupling, which narrows the ground state's gap by 0.28 eV.", "As the Fermi level rises through the gap, the defect's charge goes from +4 to +3, then +2, then −2. (+4/+3) lies 1.28 eV above the valence-band top and 2.09 eV below the conduction-band bottom. (+3/+2) lies 1.54 eV above the valence-band top and 1.83 eV below the conduction-band bottom. (+2/−2) lies 1.88 eV above the valence-band top and 1.49 eV below the conduction-band bottom. It takes more than one electron at once (negative U), and there the charge +1 lies 0.41 eV higher, 0 lies 0.62 eV higher and −1 lies 0.28 eV higher.", "Counting from the valence-band top, the study from r²SCAN's energies, in the same gap, has (+4/+3) at 1.16 eV; (+3/+2) at 1.50 eV; (+2/−2) at 1.83 eV.", "At a charge of −2, it has 4 Bi at 2.23 to 2.36 Å, where O had 4 Bi at 2.21 to 2.64 Å. At a charge of +2, it has 1 O at 1.22 Å, where O had 4 Bi at 2.21 to 2.64 Å, and lies 2.7 Å off the site, and one O atom has moved 0.9 Å away from the defect's site. At a charge of +3, with one unpaired electron and 67% of the atoms' spin on one Bi, one C and one O, it has 1 O at 1.19 Å, where O had 4 Bi at 2.21 to 2.64 Å, and lies 2.6 Å off the site, and one O atom has moved 0.8 Å away from the defect's site. At a charge of +4, it has 1 O at 1.16 Å, where O had 4 Bi at 2.21 to 2.64 Å, and lies 2.0 Å off the site, and one Bi atom has moved 1.1 Å away from the defect's site.", "At a charge of +4, HSE06 leaves a force of 0.7 eV/Å, net of any in the perfect cell, on an atom, so that state might gain up to some tenths of an eV by relaxing.", "No charge more positive than +4 was calculated, though it may reach one, so a level may be missing. At a charge of +2, +3 and +4 it has moved so far that it is really an interstitial beside a vacancy. Only the nearest neighbours are listed, so longer bonds may be left out.", "The remaining notes are on the crystal's structure and ground state.", "Without spin–orbit coupling, a wide gap in r²SCAN of an oxide of Bi is typically within about 10% of the measured edge of absorption."]}, "run_times": {"this_property": ["Our DFT code, r²SCAN single point (20 atoms, 36 k-points): 8 s on 4 vCPUs (Intel Xeon).", "Our DFT code, HSE06 single point with band energies (20 atoms, 36 k-points, bands at 4 k-points): 87 s on 16 vCPUs (AMD EPYC).", "Our DFT code, r²SCAN single point with band energies (20 atoms, 60 k-points, bands at 4 k-points): 14 s on 4 vCPUs (Intel Xeon).", "Our DFT code, r²SCAN DFPT Γ-point phonons, permittivity and Born charges with their ground state (20 atoms, 48 k-points, 48-point k-mesh for the density and further k-points of its own for the field's response): 55 s on 16 vCPUs (AMD EPYC).", "pydefect, finite-size charge corrections, 33 runs: 2 to 3 s each on 4 vCPUs (AMD EPYC), summing to 78 s.", "Its runs, timed or not, include those on the perfect crystal, and the semilocal search for the defect's structures."]}}